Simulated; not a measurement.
{"step": "RhCl(CO)* → RhCl* + CO*", "covered_by": "I*, 4 in the cell, or 4.0 a nm²", "face": "Rh(111)", "about": "Part of a network of reactions for the thermal atomic layer deposition of Rh on itself. The slab was cut from the crystal at rev-vdW-DF2's lattice (a = 3.811 Å), and is 6.6 Å thick, with its lowest 50% of atoms held. In rev-vdW-DF2's tests of this slab with Cl, CO and an adatom, a finer k-mesh than the energies' moved an energy of adsorption by up to 0.01 eV (0.6%), a wider cell (where the site was the same) by 0.04 eV (2.1%), and more held layers by 0.06 eV (3.0%), where the percentages are of those energies' mean size. The clean slab has no moment in rev-vdW-DF2, but r²SCAN+rVV10 has a magnetic state that is 3 meV an atom lower, which isn't used.", "method": "Plane-wave PAW DFT in our DFT code. rev-vdW-DF2 made the structures and vibrations, from starts that learned potentials proposed, and r²SCAN+rVV10, optB88-vdW and RPBE are single points on those structures. optB88-vdW is close kin to rev-vdW-DF2, so their agreement shows little. RPBE has no dispersion, so it binds large fragments too weakly, to the slab and to each other. A star marks what is adsorbed. Energies are electronic, with no zero-point energy unless they say so. PET-MAD ran with D3 dispersion. The slab is Rh64, with its lowest 32 atoms held, in a cell of 1.01 nm² by 22.5 Å, with a dipole correction. Its k-mesh is 2×2 shifted for structures and 3×3 shifted for energies, which are extrapolated from a Gaussian smearing of 0.2 eV. Each energy had a search for lower electronic states. rev-vdW-DF2's also tested for a magnet, and the other methods have spin only where it found one. In a bond or a structure the slab's atoms are marked (s) and the layer's (l), and z is from the slab's highest atom under the layer alone. Atoms count as bonded within 1.22 times the sum of their covalent radii plus 0.1 Å, and hollows of different stacking aren't told apart. Wavenumbers are with the slab held still, so by the reduced mass the stretch of a bond to one of its atoms is too low, by up to about half where that atom is much the lighter. The layer is held still too, so the stretch of a heavy atom's bond to one of its light atoms can be several times too low. The layer's copies are spectators, and whatever the equation names is added to them. Every structure has that same count, which stay whole on the slab but are arranged anew, and its energy is taken against the layer alone, as its own search arranged it, which needn't be the lowest way. What is added can squeeze the spectators into the rest of a small cell, which can cost more than on a wide face at this coverage. Only a metal atom that is added, bare or in a complex, may bond to spectators, and not if one of its ligands is their like. Any other bond to one counts as another species, and so as another step. Whether such a layer would form, or last at a process's temperature, isn't tested here. Each reactant and product is at its lowest found, in a cell of its own with the whole layer.", "the_layer_alone_in_rev-vdW-DF2": {"copies_by_their_bonds": {"I to 3 Rh": 4}}, "search": "The learned potential PET-MAD began 18 scans and 40 guesses with the bonds half made, tried tops in 80 further arrangements of the spectators, and refined the lowest. DFT tried 3 of its lowest paths, and a lower one may exist. Moves between sites, of the spectators too, are taken to be faster than the step.", "known_errors": ["Against 15 barriers of small molecules on Ru, Rh, Ir and NiAl, derived from measurements (three are those of functionals that match molecular beams, one of them RPBE), the mean absolute error was 0.41 eV (46% of the mean size) in rev-vdW-DF2, 0.50 (55%) in r²SCAN+rVV10, 0.35 (39%) in optB88-vdW and 0.16 (18%) in RPBE. On average rev-vdW-DF2 put the 7 from the gas 0.56 eV (77%) too low, the 5 splittings on the surface 0.29 eV (31%) too low and the 3 recombinations 0.28 eV (22%) too high. In rev-vdW-DF2, 29 differences between them of over 0.2 eV (0.87 on average) were 58% off, and 86% had the right sign. So rev-vdW-DF2 missed our pass mark (0.2 eV and 25%, with differences under 50% off and 85% right in sign). RPBE met it. Trends between faces are barely tested. No measured case had a halogen, a precursor or a large ligand, or was on Mo or a silicide.", "In all 26 whole reactions that were checked against tabulated enthalpies (of metal halides, carbonyls and RuO₄), all four methods put the way from the gaseous precursor to the film too far uphill, by a mean 1.6 to 1.9 eV a molecule (47% to 57% of the mean size). Their spread doesn't show this error, and how it's shared among the steps is unknown.", "That check is of clean faces. Among spectators only two values were checked, water's binding among O on Ru and CO's barrier to burning among O on Rh (with 0.44 of a layer, against the measured 0.5), and the mean absolute error was 0.18 eV (20% of the mean size) in rev-vdW-DF2, 0.33 (37%) in r²SCAN+rVV10, 0.18 (21%) in optB88-vdW and 0.27 (30%) in RPBE. These are too few for a pass.", "A lower arrangement may exist. A fragment that is no step's reactant has seldom had such a start.", "Of 161 random states and tops on covered faces, a search twice as long from another seed found one lower by over 0.1 eV for 29 (18%), by 1.12 eV at most, and only a higher one for 25. It found one for 1 of the 2 that had none.", "In 14 random cases with no spin in the narrower cells, VASP's r²SCAN+rVV10 gave the saddles' heights over their two ends within 0.008 eV of this program's on average (1.0% of their mean size), and 0.04 eV at worst."], "outcome": "The top is a saddle that was converged on DFT's forces, with a negative curvature along its mode. DFT relaxations from its two sides gave the structures before and after it. Those could stop at 0.05 eV/Å, so either may be a shelf and no true minimum.", "top_above_the_reactants_eV": {"covered": {"rev-vdW-DF2": 0.66, "r²SCAN+rVV10": 0.68, "optB88-vdW": 0.72, "RPBE": 0.73, "range": "0.07 eV, 10% of their mean size (0.06 eV without RPBE)"}, "clean": {"rev-vdW-DF2": 0.49, "r²SCAN+rVV10": 0.51, "optB88-vdW": 0.53, "RPBE": 0.63}}, "top_above_the_products_eV": {"covered": {"rev-vdW-DF2": 0.51, "r²SCAN+rVV10": 0.49, "optB88-vdW": 0.5, "RPBE": 0.57, "range": "0.08 eV, 15% of their mean size (0.02 eV without RPBE)"}, "clean": {"rev-vdW-DF2": 0.02, "r²SCAN+rVV10": 0.0, "optB88-vdW": 0.03, "RPBE": 0.08}}, "reaction_energy_eV": {"covered": {"rev-vdW-DF2": 0.14, "r²SCAN+rVV10": 0.19, "optB88-vdW": 0.22, "RPBE": 0.16, "range": "0.08 eV, 45% of their mean size (0.08 eV without RPBE)", "signs": "agree"}, "clean": {"rev-vdW-DF2": 0.47, "r²SCAN+rVV10": 0.51, "optB88-vdW": 0.5, "RPBE": 0.54}}, "rise_of_the_top_from_the_clean_face_eV": {"rev-vdW-DF2": 0.45, "r²SCAN+rVV10": 0.52, "optB88-vdW": 0.44, "RPBE": 0.8, "range": "0.36 eV, 65% of their mean size (0.08 eV without RPBE)", "signs": "agree"}, "rates": {"about": "By transition-state theory, at kT/h over the highest in free energy of the top and the two sides, with no tunnelling, diffusion or count of equivalent paths. Where two fragments meet, a constant is per site, and is to be multiplied by both coverages. The adsorbate's atoms vibrate harmonically on a rigid slab, with imaginary modes and those under 50 cm⁻¹ raised to that, which understates the entropy of what is loosely bound. They leave out the layer's own vibrations and the entropy of its arrangements.", "°C": [200, 300, 400], "forward": {"rev-vdW-DF2_zero_point_change_to_the_top_eV": -0.03, "rev-vdW-DF2_prefactor_over_the_top_at_300_°C_per_s": "2.7e+12", "log10_rate_constant_per_s": {"rev-vdW-DF2": [5.7, 6.9, 7.7], "r²SCAN+rVV10": [5.5, 6.7, 7.6], "optB88-vdW": [5.1, 6.4, 7.3], "RPBE": [5.0, 6.3, 7.2], "range": [0.7, 0.6, 0.5], "range_without_RPBE": [0.6, 0.5, 0.4]}}, "backward": {"rev-vdW-DF2_zero_point_change_to_the_top_eV": -0.01, "rev-vdW-DF2_prefactor_over_the_top_at_300_°C_per_s": "3.0e+12", "log10_rate_constant_per_s": {"rev-vdW-DF2": [7.1, 8.1, 8.7], "r²SCAN+rVV10": [7.4, 8.3, 8.9], "optB88-vdW": [7.2, 8.1, 8.8], "RPBE": [6.5, 7.6, 8.3], "range": [0.9, 0.7, 0.6], "range_without_RPBE": [0.3, 0.2, 0.2]}}}, "in_rev-vdW-DF2": {"apart": {"RhCl(CO)*": "Rh to 3 Rh; C to 1 Rh; Cl to 1 Rh; Rh to a spectator's I", "RhCl*": "Rh to 3 Rh; Cl to 1 Rh; Rh to a spectator's I (×2)", "CO*": "C to 3 Rh"}, "along_the_path": {"before": {"eV_against_the_top_on_the_structures_mesh": -0.05, "parting_Rh1–O3_Å": 2.23, "bonded": "Rh to 3 Rh; C to 3 Rh; Cl to 1 Rh; Rh to a spectator's I (×2)"}, "top": {"eV_against_the_top_on_the_structures_mesh": 0.0, "parting_Rh1–O3_Å": 2.64, "bonded": "Rh to 3 Rh; C to 3 Rh; Cl to 1 Rh; Rh to a spectator's I (×2)"}, "after": {"eV_against_the_top_on_the_structures_mesh": -0.02, "parting_Rh1–O3_Å": 3.04, "bonded": "Rh to 3 Rh; C to 3 Rh; Cl to 1 Rh; Rh to a spectator's I (×2)"}}, "at_the_top": {"bonds_to_the_slab_Å": {"Rh1–Rh(s)": [2.62, 2.69, 2.73], "C2–Rh(s)": [2.01, 2.06, 2.08], "Cl4–Rh(s)": [2.43]}, "own_bonds_Å": {"C2–O3": 1.22, "Rh1–Cl4": 2.36}, "bader_charge_e": -0.6, "bader_charges_e": {"Rh1": 0.26, "C2": 0.65, "O3": -1.09, "Cl4": -0.41}, "work_function_eV": {"the_layer_alone": 4.45, "with_it": 4.74}, "wavenumbers_cm-1": "68 89 94 125 152 179 202 239 326 365 442 1560", "to_the_nearest_spectators_Å": ["Rh1–I(l) 2.67", "Rh1–I(l) 2.88", "C2–I(l) 3.31"], "structure_Å": "Rh1 0.00 0.00 2.15; C2 -2.79 0.19 1.38; O3 -2.59 0.26 2.57; Cl4 -0.11 -2.35 2.40; Rh(s) -1.51 -0.71 0.03; Rh(s) 1.16 -0.73 -0.09; Rh(s) -0.17 1.59 -0.06; Rh(s) -2.89 1.65 0.00; Rh(s) -4.23 -0.72 0.18; Rh(s) -0.18 -3.03 0.07; I(l) 2.66 0.20 2.32; I(l) -0.24 2.87 2.23; I(l) -4.33 -2.61 2.22"}}, "doubts": ["Some of these results are doubtful; see the notes after them."], "notes_on_the_results": {"doubts": ["On a rigid slab the saddle has no imaginary mode, so its lowest one is left out of the rates."]}, "run_times": ["a search for a fragment's layers with the learned potential PET-MAD (74 atoms): 710 s on 16 vCPUs (AMD EPYC).", "anneals by molecular dynamics, and relaxations with a learned potential, and not DFT (68 atoms): 116 s on one shared H100.", "relaxations with a learned potential, and not DFT (68 atoms): 1 s on one shared H100.", "rev-vdW-DF2 relaxation of a slab in our DFT code, 4 runs (68 atoms): 39 to 51 s each on 16 vCPUs (AMD EPYC).", "rev-vdW-DF2 single point on a slab in our DFT code, with a search for lower electronic states, 3 runs (68 to 72 atoms): 21 to 386 s each on 16 vCPUs (AMD EPYC).", "a search for a fragment's poses with the learned potential PET-MAD (68 atoms): 409 s on 16 vCPUs (AMD EPYC).", "a search for a step's saddles with the learned potential PET-MAD, 2 runs (68 to 72 atoms): 589 to 915 s each on 16 vCPUs (AMD EPYC, Intel Xeon).", "a search for a fragment's poses among spectators with the learned potential PET-MAD (72 atoms): 213 s on 16 vCPUs (AMD EPYC).", "rev-vdW-DF2 search for a saddle and its ends in our DFT code, with the learned potential PET-MAD choosing the steps (72 atoms): 527 s on 16 vCPUs (AMD EPYC).", "r²SCAN+rVV10 single point on a slab in our DFT code, with a search for lower electronic states, 2 runs (68 to 72 atoms): 128 to 265 s each on 16 vCPUs (AMD EPYC, Intel Xeon).", "optB88-vdW single point on a slab in our DFT code, with a search for lower electronic states, 2 runs (68 to 72 atoms): 50 to 70 s each on 16 vCPUs (AMD EPYC).", "RPBE single point on a slab in our DFT code, with a search for lower electronic states, 2 runs (68 to 72 atoms): 33 to 105 s each on 16 vCPUs (AMD EPYC, Intel Xeon).", "rev-vdW-DF2 force constants of an adsorbate by finite differences in our DFT code (72 atoms): 476 s on 16 vCPUs (AMD EPYC)."]}